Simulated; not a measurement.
{"formula": "Co2RuGa3", "space_group": "P4/mmm", "property": "plasma frequency and Fermi velocity", "method": {"name": "r²SCAN", "program": "The DFT code and BoltzTraP2 26.3.1", "known_error": "In our tests on 28 metals, its plasma frequencies missed the measured ones by 13% in the median and were mostly too high, most of all in the magnets Fe and FeSn, at 1.7 and 2.6 times the measured."}, "notes": ["BoltzTraP2 interpolated the bands from 624 irreducible k-points. The sums over the Fermi surface are at 300 K, without spin–orbit coupling, averaged over magnetic domains. The plasma frequency is Drude's, unscreened. All electrons are taken to have one mean free path λ, which isn't calculated. Correlations that make electrons heavier are left out.", "These are the figures of the magnetic order that is given, and can change much with that order.", "The remaining notes are on the crystal's structure and ground state.", "r²SCAN puts the magnetic metals Cr, Fe and Co too low in energy beside many of their compounds, so one that has been made can seem unstable, most of all where that element is among its competing phases.", "r²SCAN can give a metal moments that are too large, or that the real one lacks, and can choose the wrong order."], "caution": "The crystal's structure or ground state is in some doubt; see the notes after the results.", "structure": {"cell": {"a": 2.935, "c": 8.608}, "sites": [["Co", "2g", 0, 0, 0.3404], ["Ru", "1a", 0, 0, 0], ["Ga", "1d", 0.5, 0.5, 0.5], ["Ga", "2h", 0.5, 0.5, 0.1749]], "relaxed_in": "r²SCAN", "starting_structure": "a calculated one from the Alexandria database"}, "values": {"plasma_frequency_eV": 3.84, "rms_fermi_velocity_1e5_m_per_s": 4.87, "resistivity_times_mean_free_path_1e-16_ohm_m2": 17.4, "lowest_plasma_frequency_eV": 3.55, "highest_plasma_frequency_eV": 3.98, "resistivity_times_mean_free_path_along_best_axis_1e-16_ohm_m2": 16.0, "resistivity_times_mean_free_path_along_worst_axis_1e-16_ohm_m2": 21.0}, "ground_state": {"method": "r²SCAN", "program": "dft", "energy_above_hull_meV_per_atom": 51, "magnetic_order": "antiferromagnetic"}, "notes_on_the_results": {"notes": ["The plasma frequency is 3.98 eV in the ab plane and 3.55 along c, with a root mean square of 3.84. On their own k-mesh, these sums have 0.29 states per eV and atom at the Fermi level.", "The resistivity times λ is 16.0 × 10⁻¹⁶ Ω m² in the ab plane and 21.0 along c, with a harmonic mean of 17.4.", "The remaining notes are on the crystal's structure and ground state.", "In its magnetic order, a distortion strains the crystal by up to 1.2%, which is averaged out in the structure that is given."]}, "run_times": {"this_property": ["r²SCAN single point with band energies, 5 runs (12 atoms, 576 k-points, spin-polarised): from 32 s (bands at 99 k-points) to 68 s (bands at 624 k-points) on 16 vCPUs (AMD EPYC), summing to 4.1 min.", "BoltzTraP2, band interpolation and Boltzmann transport, 3 runs (12 atoms, 16 bands): from 7 s (99 irreducible k-points) to 9 s (624 irreducible k-points) on 4 vCPUs (Intel Xeon), summing to 23 s.", "Together these used 67 vCPU-minutes."]}}